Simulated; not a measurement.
{"series": "Core levels of the products of the adsorption of HBr on NHx-ended nitrides", "what_changes": "the nitride", "about": "These values are gathered from the members' own records, and the series may have further members that aren't given here. A pair of members is compared in the methods that have both. The methods disagree on it if two put it in opposite orders, each by more than any stated margin, and it's otherwise too close to tell if one is within that margin. Signs are counted likewise. A percentage is null where the mean size is within the margin. Agreement between methods doesn't show that they're right.", "quantities": [{"quantity": "Br 3d5/2 binding energy from the clean face's vacuum level, in eV", "methods_and_checks": ["Plane-wave PAW DFT in VASP 6.6.1, as the difference of total energies with and without a core hole, corrected on a surface for the hole's periodic images. Each functional takes the same structure, which r²SCAN+rVV10 in our DFT code relaxed, mostly from a learned potential's proposal. Each element's binding energies are tied to one measured line, so the functionals' agreement on their size shows little, and it's their changes between members that test them. The runs have a frozen core, and on our test molecules r²SCAN's 2p shifts of Al, Si, P and S were on average 6 to 7% larger than all-electron PySCF's, by up to 0.6 eV, and some metals' were off by as large a share or more. A small shift whose initial- and final-state parts nearly cancel can be off by a larger one. A member with unlike atoms of an element gives the sort that its note names. Unless the quantity names an element, that atom can be of another element from one member to the next, as the one that binds comes first. Outside metals each face has its own zero, its vacuum level, so a change of binding energy between faces includes that of their potentials, and spectra wouldn't show it as it stands. Members can differ in their site and coverage, and their own records have the known errors."], "members": [{"member": "AlN(0001), with NH₂ on three in four of the top Al atoms and NH₃ on the rest", "note": "3d5/2 of Br (which has no bond to the surface); its own record has a doubt; its sort is unchecked against measurements", "r²SCAN": 71.16, "HSE06": 71.11, "PBEsol": 71.32}, {"member": "β-Si₃N₄(0001) with 6.0 NH₂ and 6.0 NH per nm²", "note": "3d5/2 of Br (which has no bond to the surface); its sort is unchecked against measurements", "r²SCAN": 71.19, "HSE06": 71.14, "PBEsol": 71.32}], "agreement": {"margin": 0.1, "all methods": {"on_each_member's_sign": {"agree": 2, "disagree": 0}, "on_each_pair's_order": {"agree": 0, "disagree": 0, "too_close_to_tell": 1}}, "HSE06 against r²SCAN": {"on_each_member's_sign": {"agree": 2, "disagree": 0}, "on_each_pair's_order": {"agree": 0, "disagree": 0, "too_close_to_tell": 1}, "mean_difference": -0.05, "mean_absolute_difference_as_percent_of_the_mean_size": 0.1, "mean_absolute_difference_in_changes_between_members_as_percent_of_their_mean_size": null}, "PBEsol against r²SCAN": {"on_each_member's_sign": {"agree": 2, "disagree": 0}, "on_each_pair's_order": {"agree": 0, "disagree": 0, "too_close_to_tell": 1}, "mean_difference": 0.145, "mean_absolute_difference_as_percent_of_the_mean_size": 0.2, "mean_absolute_difference_in_changes_between_members_as_percent_of_their_mean_size": null}}}, {"quantity": "shift from free HBr's Br bonded to H, in eV", "methods_and_checks": ["Plane-wave PAW DFT in VASP 6.6.1, as the difference of total energies with and without a core hole, corrected on a surface for the hole's periodic images. Each functional takes the same structure, which r²SCAN+rVV10 in our DFT code relaxed, mostly from a learned potential's proposal. Each element's binding energies are tied to one measured line, so the functionals' agreement on their size shows little, and it's their changes between members that test them. The runs have a frozen core, and on our test molecules r²SCAN's 2p shifts of Al, Si, P and S were on average 6 to 7% larger than all-electron PySCF's, by up to 0.6 eV, and some metals' were off by as large a share or more. A small shift whose initial- and final-state parts nearly cancel can be off by a larger one. A member with unlike atoms of an element gives the sort that its note names. Unless the quantity names an element, that atom can be of another element from one member to the next, as the one that binds comes first. Outside metals each face has its own zero, its vacuum level, so a change of binding energy between faces includes that of their potentials, and spectra wouldn't show it as it stands. Members can differ in their site and coverage, and their own records have the known errors."], "members": [{"member": "AlN(0001), with NH₂ on three in four of the top Al atoms and NH₃ on the rest", "note": "3d5/2 of Br (which has no bond to the surface); counted from free HBr's Br bonded to H; its own record has a doubt; its sort is unchecked against measurements", "r²SCAN": -6.2, "HSE06": -6.25, "PBEsol": -6.04}, {"member": "β-Si₃N₄(0001) with 6.0 NH₂ and 6.0 NH per nm²", "note": "3d5/2 of Br (which has no bond to the surface); counted from free HBr's Br bonded to H; its sort is unchecked against measurements", "r²SCAN": -6.17, "HSE06": -6.22, "PBEsol": -6.04}, {"member": "TiN(111), with a full layer of NH in the places of the next N", "note": "3d5/2 of Br (which has no bond to the surface); counted from free HBr's Br bonded to H; its sort is unchecked against measurements", "r²SCAN": -7.39, "RPBE": -7.39, "PBEsol": -7.2}], "agreement": {"margin": 0.1, "all methods": {"on_each_member's_sign": {"agree": 3, "disagree": 0}, "on_each_pair's_order": {"agree": 2, "disagree": 0, "too_close_to_tell": 1}}, "PBEsol against r²SCAN": {"on_each_member's_sign": {"agree": 3, "disagree": 0}, "on_each_pair's_order": {"agree": 2, "disagree": 0, "too_close_to_tell": 1}, "mean_difference": 0.16, "mean_absolute_difference_as_percent_of_the_mean_size": 2.4, "mean_absolute_difference_in_changes_between_members_as_percent_of_their_mean_size": 4.9}, "HSE06 against r²SCAN": {"on_each_member's_sign": {"agree": 2, "disagree": 0}, "on_each_pair's_order": {"agree": 0, "disagree": 0, "too_close_to_tell": 1}, "mean_difference": -0.05, "mean_absolute_difference_as_percent_of_the_mean_size": 0.8, "mean_absolute_difference_in_changes_between_members_as_percent_of_their_mean_size": null}}}, {"quantity": "shift from the substrate's own line, of a surface atom that the species has changed, in eV", "methods_and_checks": ["Plane-wave PAW DFT in VASP 6.6.1, as the difference of total energies with and without a core hole, corrected on a surface for the hole's periodic images. Each functional takes the same structure, which r²SCAN+rVV10 in our DFT code relaxed, mostly from a learned potential's proposal. Each element's binding energies are tied to one measured line, so the functionals' agreement on their size shows little, and it's their changes between members that test them. The runs have a frozen core, and on our test molecules r²SCAN's 2p shifts of Al, Si, P and S were on average 6 to 7% larger than all-electron PySCF's, by up to 0.6 eV, and some metals' were off by as large a share or more. A small shift whose initial- and final-state parts nearly cancel can be off by a larger one. A member with unlike atoms of an element gives the sort that its note names. Unless the quantity names an element, that atom can be of another element from one member to the next, as the one that binds comes first. Outside metals each face has its own zero, its vacuum level, so a change of binding energy between faces includes that of their potentials, and spectra wouldn't show it as it stands. Members can differ in their site and coverage, and their own records have the known errors."], "members": [{"member": "AlN(0001), with NH₂ on three in four of the top Al atoms and NH₃ on the rest", "note": "1s of surface N bonded to 3 H and Al; its own record has a doubt; its sort is unchecked against measurements. Its polar slab has a field that, by a PBEsol test of one ending, lowers the top's lines against the substrate's own by roughly 0.55 eV, which can be most of a shift.", "r²SCAN": 2.28, "HSE06": 2.26, "PBEsol": 2.05}, {"member": "β-Si₃N₄(0001) with 6.0 NH₂ and 6.0 NH per nm²", "note": "1s of surface N bonded to 3 H and Si; its sort is unchecked against measurements", "r²SCAN": 3.54, "HSE06": 3.57, "PBEsol": 3.31}, {"member": "TiN(111), with a full layer of NH in the places of the next N", "note": "1s of surface N bonded to 2 H and 3 Ti; its sort is unchecked against measurements", "r²SCAN": 0.56, "RPBE": 0.46, "PBEsol": 0.35}], "agreement": {"margin": 0.1, "all methods": {"on_each_member's_sign": {"agree": 3, "disagree": 0}, "on_each_pair's_order": {"agree": 3, "disagree": 0}}, "PBEsol against r²SCAN": {"on_each_member's_sign": {"agree": 3, "disagree": 0}, "on_each_pair's_order": {"agree": 3, "disagree": 0}, "mean_difference": -0.223, "mean_absolute_difference_as_percent_of_the_mean_size": 10.5, "mean_absolute_difference_in_changes_between_members_as_percent_of_their_mean_size": 0.7}, "HSE06 against r²SCAN": {"on_each_member's_sign": {"agree": 2, "disagree": 0}, "on_each_pair's_order": {"agree": 1, "disagree": 0}, "mean_difference": 0.005, "mean_absolute_difference_as_percent_of_the_mean_size": 0.9, "mean_absolute_difference_in_changes_between_members_as_percent_of_their_mean_size": 4.0}}}]}